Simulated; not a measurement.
{"material": "amorphous Sc₀.₉Mg₀.₁O₁.₄₅ on InP", "family": "amorphous insulators on silicon, germanium and other cubic channels", "design": {"channel": "InP", "host": "Sc", "guest": "Mg", "share": 0.1, "nitrogen": 0}, "what": "one cell of amorphous Sc₀.₉Mg₀.₁O₁.₄₅", "formula": "Mg4Sc40O64", "method": "Quenched from the melt with the learned potential PET-MAD, which also gave the vibrations, and relaxed with its cell in r²SCAN (our DFT code). The gap with vibrations is from one snapshot, so its difference from the gap at rest is noisy. A gap is at Γ. It passes over one filled level for every 20 anions, and up to as many empty ones that are spread over fewer than ten atoms. Our DFT code is version 0.2.0, and VASP is version 6.6.1, in our patched build r10. PET-MAD gives forces in two ways, as the gradient of its energy and by a quicker direct prediction, which needn't agree with it. This cell was quenched with the gradient, and the glasses in the method's own check against measurements with the direct forces. The optical permittivity is from r²SCAN in VASP.", "check_against_measurements": {"summary": "This method failed its check, against internal photoemission from one group on 12 channels and photoemission from seven groups on silicon. Between channels, a change in the insulator's conduction edge over the channel's valence edge was 0.68 eV off (root mean square), where 0.5 was allowed and predicting no change gives 0.70. A change of insulator was 0.69 eV off for electrons, against 0.64, and 0.87 for holes, against 0.92. Without silica, both were about twice as far off as predicting no change. Against internal photoemission, the conduction edges of insulators other than silica lay 0.5 eV too low on silicon, on average, and 0.5 eV too high on germanium. Barriers for holes were 0.7 eV too high on average, and Al₂O₃'s and HfO₂'s on silicon 0.9 to 2.3 eV too high. Nine of the alloy channels weren't compared, SiGe among them. The channel's gap, which the barrier for electrons subtracts, is unchecked, as are the density, the permittivity and the bonds.", "properties": {}}, "caveats": ["By our own rule, a cell is partly crystallised if its cations' strongest Bragg peak is over half a perfect crystal's. Glassy ones have 0.15 to 0.4 of it, and some lie between.", "The hybrid's gaps of these glasses can miss those of real films by about 2 eV either way. Silica's is 9.9 eV against a measured 8.9 (Afanas'ev and Stesmans, 2000)."], "quench_ps": 13.8, "partly_crystallised": false, "density_g_cm3": 3.563, "optical_permittivity_zz": 3.978, "gap_ev": {"r2scan": 4.261, "hse06": 5.474, "dielectric_dependent_pbe0": 6.25, "dielectric_dependent_pbe0_with_vibrations": 6.062}, "cations": {"Mg": {"anions_around": 4.75, "median_bond_angstrom": 2.028}, "Sc": {"anions_around": 5.75, "median_bond_angstrom": 2.104}}, "largest_force_left_ev_angstrom": 0.013, "structure_from_learned_potential": {"lattice_angstrom": [[11.111, 0.0, 0.0], [0.0, 11.111, 0.0], [0.0, 0.0, 11.111]], "sites_fractional": [["Sc", 0.4916, 0.4655, 0.4445], ["O", 0.6446, 0.9668, 0.1366], ["O", 0.9046, 0.9342, 0.1804], ["Sc", 0.6614, 0.6193, 0.275], ["Sc", 0.9787, 0.7851, 0.2454], ["Sc", 0.4569, 0.1087, 0.8078], ["O", 0.9957, 0.7793, 0.7973], ["Sc", 0.4036, 0.7282, 0.2941], ["Sc", 0.5621, 0.2479, 0.2768], ["O", 0.1648, 0.8424, 0.2492], ["Sc", 0.7979, 0.4592, 0.8146], ["O", 0.1124, 0.8898, 0.5951], ["Sc", 0.0186, 0.306, 0.87], ["Sc", 0.1446, 0.0724, 0.562], ["Sc", 0.6268, 0.7038, 0.551], ["Sc", 0.6798, 0.9762, 0.7714], ["Sc", 0.8058, 0.7327, 0.7613], ["Sc", 0.6042, 0.9428, 0.3172], ["Sc", 0.8965, 0.8947, 0.5319], ["O", 0.6061, 0.7278, 0.1203], ["O", 0.9968, 0.7581, 0.4251], ["O", 0.1156, 0.3301, 0.7241], ["O", 0.9825, 0.0464, 0.4912], ["Sc", 0.4655, 0.3168, 0.9742], ["O", 0.0997, 0.2022, 0.9858], ["O", 0.1818, 0.3793, 0.2587], ["Mg", 0.4579, 0.833, 0.7817], ["O", 0.5414, 0.9627, 0.8991], ["O", 0.3195, 0.408, 0.0467], ["O", 0.7627, 0.9606, 0.4178], ["O", 0.4067, 0.3409, 0.3044], ["O", 0.8421, 0.9406, 0.701], ["O", 0.6682, 0.3923, 0.6997], ["O", 0.3132, 0.6535, 0.1274], ["Sc", 0.194, 0.8537, 0.7479], ["O", 0.5077, 0.4901, 0.9326], ["O", 0.6707, 0.6001, 0.7888], ["O", 0.8199, 0.2383, 0.528], ["O", 0.9734, 0.1875, 0.2681], ["Sc", 0.4859, 0.8689, 0.0513], ["O", 0.6227, 0.8178, 0.7045], ["Sc", 0.7723, 0.8386, 0.0856], ["O", 0.2404, 0.9973, 0.4228], ["Sc", 0.1803, 0.7874, 0.0601], ["Sc", 0.8532, 0.1179, 0.3883], ["O", 0.4676, 0.7251, 0.9237], ["O", 0.5767, 0.7676, 0.3864], ["Sc", 0.6306, 0.6224, 0.9681], ["O", 0.3181, 0.4302, 0.5226], ["Mg", 0.2153, 0.2713, 0.1012], ["O", 0.8102, 0.7286, 0.573], ["O", 0.4905, 0.5823, 0.5925], ["Mg", 0.9755, 0.3152, 0.5961], ["O", 0.4446, 0.3023, 0.7797], ["O", 0.5762, 0.0865, 0.6536], ["Sc", 0.3012, 0.6145, 0.6016], ["O", 0.5772, 0.3084, 0.4723], ["O", 0.0742, 0.9441, 0.9976], ["O", 0.6736, 0.5512, 0.4512], ["O", 0.753, 0.4706, 0.9984], ["O", 0.3279, 0.9786, 0.7948], ["O", 0.5927, 0.2471, 0.091], ["Sc", 0.0002, 0.0905, 0.1199], ["O", 0.0997, 0.2636, 0.4749], ["O", 0.9271, 0.4479, 0.4618], ["O", 0.8223, 0.6896, 0.2106], ["O", 0.192, 0.116, 0.1722], ["O", 0.1032, 0.0391, 0.7756], ["Sc", 0.0653, 0.6088, 0.8], ["Sc", 0.0158, 0.3519, 0.318], ["Sc", 0.2884, 0.3414, 0.6868], ["Sc", 0.2646, 0.2902, 0.4176], ["O", 0.7426, 0.2344, 0.2976], ["O", 0.3327, 0.7723, 0.6729], ["Sc", 0.5225, 0.4845, 0.7475], ["Sc", 0.3445, 0.5909, 0.942], ["O", 0.8498, 0.1885, 0.0471], ["Sc", 0.2178, 0.0526, 0.9401], ["O", 0.6699, 0.4379, 0.2536], ["Sc", 0.9625, 0.9504, 0.8474], ["O", 0.2032, 0.7029, 0.893], ["O", 0.1164, 0.6167, 0.6238], ["O", 0.0377, 0.6865, 0.1059], ["Sc", 0.9062, 0.5725, 0.0674], ["Sc", 0.6975, 0.101, 0.0123], ["O", 0.4712, 0.565, 0.2911], ["Sc", 0.1729, 0.8255, 0.441], ["O", 0.9214, 0.4331, 0.1842], ["O", 0.9004, 0.5711, 0.7156], ["Sc", 0.9521, 0.6112, 0.5392], ["O", 0.5131, 0.0929, 0.3553], ["O", 0.3086, 0.9209, 0.0469], ["O", 0.9909, 0.4811, 0.9178], ["O", 0.6566, 0.1612, 0.8482], ["Sc", 0.7127, 0.2284, 0.6809], ["O", 0.2932, 0.6928, 0.4281], ["O", 0.7935, 0.9574, 0.9338], ["O", 0.3234, 0.5134, 0.7651], ["Sc", 0.7748, 0.3376, 0.134], ["Sc", 0.2788, 0.9867, 0.2431], ["Mg", 0.4868, 0.1504, 0.5192], ["O", 0.3617, 0.17, 0.9586], ["O", 0.8746, 0.2955, 0.7614], ["O", 0.4386, 0.8923, 0.2355], ["Sc", 0.3241, 0.4833, 0.2081], ["O", 0.8005, 0.707, 0.9564], ["O", 0.3175, 0.1909, 0.5709], ["Sc", 0.7459, 0.3813, 0.4251]]}, "structure_after_r2scan": {"lattice_angstrom": [[11.169, -0.16, -0.058], [-0.16, 11.183, 0.078], [-0.058, 0.078, 10.895]], "sites_fractional": [["Sc", 0.4931, 0.4591, 0.4452], ["O", 0.6467, 0.9692, 0.1362], ["O", 0.9085, 0.9389, 0.1798], ["Sc", 0.6616, 0.619, 0.2744], ["Sc", 0.9833, 0.7899, 0.2427], ["Sc", 0.459, 0.1071, 0.8069], ["O", 0.0004, 0.7753, 0.8018], ["Sc", 0.4075, 0.7234, 0.295], ["Sc", 0.5613, 0.2475, 0.2754], ["O", 0.1697, 0.8435, 0.2517], ["Sc", 0.7956, 0.4609, 0.8132], ["O", 0.1029, 0.8858, 0.5962], ["Sc", 0.0034, 0.3026, 0.8853], ["Sc", 0.1447, 0.067, 0.5709], ["Sc", 0.6295, 0.7003, 0.5532], ["Sc", 0.6807, 0.9748, 0.767], ["Sc", 0.8121, 0.7341, 0.7597], ["Sc", 0.6037, 0.9432, 0.3191], ["Sc", 0.902, 0.8935, 0.5303], ["O", 0.6071, 0.7298, 0.1185], ["O", 0.9992, 0.7592, 0.4236], ["O", 0.1095, 0.3318, 0.7386], ["O", 0.9823, 0.0521, 0.4966], ["Sc", 0.4662, 0.3188, 0.9726], ["O", 0.1039, 0.1966, 0.988], ["O", 0.1811, 0.379, 0.257], ["Mg", 0.4546, 0.8343, 0.772], ["O", 0.5415, 0.9604, 0.8933], ["O", 0.3227, 0.4084, 0.0452], ["O", 0.7637, 0.9626, 0.4172], ["O", 0.4057, 0.3364, 0.3026], ["O", 0.8432, 0.928, 0.7037], ["O", 0.6656, 0.3967, 0.6961], ["O", 0.3163, 0.6535, 0.1272], ["Sc", 0.1918, 0.8454, 0.7487], ["O", 0.5085, 0.4932, 0.9312], ["O", 0.6708, 0.6044, 0.7806], ["O", 0.8184, 0.239, 0.5299], ["O", 0.9721, 0.1927, 0.2686], ["Sc", 0.4866, 0.8684, 0.0487], ["O", 0.6181, 0.8207, 0.6972], ["Sc", 0.772, 0.8443, 0.0872], ["O", 0.2471, 0.9909, 0.432], ["Sc", 0.1866, 0.7857, 0.0624], ["Sc", 0.8522, 0.1212, 0.392], ["O", 0.4672, 0.726, 0.9184], ["O", 0.5806, 0.7646, 0.385], ["Sc", 0.6301, 0.6284, 0.9621], ["O", 0.318, 0.4256, 0.522], ["Mg", 0.2246, 0.266, 0.1006], ["O", 0.8122, 0.7287, 0.569], ["O", 0.4875, 0.5822, 0.5885], ["Mg", 0.9746, 0.3148, 0.603], ["O", 0.445, 0.3024, 0.7784], ["O", 0.5706, 0.084, 0.6508], ["Sc", 0.2994, 0.6085, 0.5968], ["O", 0.5774, 0.3026, 0.4747], ["O", 0.0806, 0.9395, 0.999], ["O", 0.6741, 0.5477, 0.4536], ["O", 0.7489, 0.4793, 0.9982], ["O", 0.3256, 0.977, 0.7905], ["O", 0.5963, 0.2481, 0.0867], ["Sc", 0.0081, 0.0944, 0.126], ["O", 0.0974, 0.2709, 0.4795], ["O", 0.926, 0.4488, 0.464], ["O", 0.8238, 0.6939, 0.21], ["O", 0.1951, 0.1179, 0.1883], ["O", 0.1031, 0.0388, 0.7729], ["Sc", 0.0647, 0.6032, 0.8022], ["Sc", 0.0163, 0.3564, 0.3208], ["Sc", 0.281, 0.339, 0.691], ["Sc", 0.2601, 0.2863, 0.416], ["O", 0.7419, 0.2358, 0.2957], ["O", 0.325, 0.773, 0.6617], ["Sc", 0.5214, 0.4842, 0.7445], ["Sc", 0.3459, 0.5894, 0.9399], ["O", 0.8582, 0.2043, 0.0366], ["Sc", 0.2187, 0.0504, 0.9358], ["O", 0.666, 0.437, 0.2537], ["Sc", 0.9652, 0.9457, 0.8504], ["O", 0.2056, 0.6995, 0.8916], ["O", 0.116, 0.6154, 0.6226], ["O", 0.0401, 0.6883, 0.1063], ["Sc", 0.9034, 0.5786, 0.0702], ["Sc", 0.7059, 0.1068, 0.011], ["O", 0.4732, 0.5616, 0.2916], ["Sc", 0.1786, 0.8203, 0.4473], ["O", 0.9164, 0.44, 0.1898], ["O", 0.9005, 0.5736, 0.7159], ["Sc", 0.9508, 0.6119, 0.5368], ["O", 0.5062, 0.0901, 0.3505], ["O", 0.3124, 0.9236, 0.0467], ["O", 0.9841, 0.48, 0.9227], ["O", 0.6555, 0.1601, 0.8452], ["Sc", 0.7031, 0.2335, 0.6759], ["O", 0.2894, 0.6838, 0.4217], ["O", 0.7975, 0.9666, 0.9349], ["O", 0.323, 0.5102, 0.7642], ["Sc", 0.7729, 0.343, 0.1323], ["Sc", 0.288, 0.9872, 0.2497], ["Mg", 0.476, 0.1451, 0.5167], ["O", 0.3612, 0.1703, 0.9609], ["O", 0.8668, 0.2988, 0.7632], ["O", 0.4411, 0.888, 0.2365], ["Sc", 0.3238, 0.4826, 0.2087], ["O", 0.7995, 0.7166, 0.9543], ["O", 0.3111, 0.1886, 0.5746], ["Sc", 0.7463, 0.3827, 0.4251]]}, "run_times": ["r²SCAN and HSE06 on the channel's crystal in our DFT code (8 atoms): 28 s on 16 vCPUs (AMD EPYC).", "melt and quench of the insulator on the channel with PET-MAD, 10 runs (247 atoms): 612 to 2,354 s each on 16 vCPUs (AMD EPYC, Intel Xeon).", "r²SCAN relaxation of the stack in our DFT code, 10 runs (247 atoms): 289 to 484 s each on 16 vCPUs (AMD EPYC, Intel Xeon).", "melt, quench and vibrations of the glass with PET-MAD, on its energy's gradient, 6 runs (108 atoms): 1,767 to 1,915 s each on 4 vCPUs (Intel Xeon).", "r²SCAN relaxation of the glass in our DFT code, 6 runs (108 atoms): 91 to 303 s each on 16 vCPUs (AMD EPYC, Intel Xeon).", "levels of the glass in our DFT code, once with HSE06 and twice with dielectric-dependent PBE0, 6 runs (108 atoms): 228 to 357 s each on 16 vCPUs (AMD EPYC)."]}